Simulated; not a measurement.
{"formula": "Gd2Cu2O2SeS", "space_group": "P4mm", "property": "orbital make-up of the electronic states", "method": {"name": "r²SCAN, with Löwdin's projections of the states", "program": "our DFT code", "known_error": "In our tests on 61 crystals, our DFT code and VASP agreed within 0.05 eV on a centre and 1 point on a share nine times in ten, but another choice of orbitals often changes a share by 10 to 60% of itself, and typically moves a centre by 0.1 eV, or by 0.3 for an early metal's d and 0.7 for a metal's p."}, "notes": ["Our DFT code projects the states on free atoms' orbitals, made orthogonal by Löwdin's method, and our own script averages over energy, so counts and shares are approximate.", "A shell's centre is the mean energy of the middle 80% of its filled states, over all its element's atoms, and its marks are the means around their 10% and 90% points. Its count includes its share of the bonds, so a formally empty shell has one too.", "What a shell has below the lowest energy that is counted, as in the 2s bands of N, O and F, is left out, so its count can be short.", "r²SCAN puts Gd's filled 4f states about 3 eV too high, and its empty ones too low.", "Energies are from the valence-band top, and states are counted down to −12 eV. A shell may have gaps between its marks, so its centre is a mean and needn't be a level. Weight in a distant band can pull a mark far out, and the centre too.", "The shares of the highest filled and the lowest empty state are means over any states that are degenerate with them. Those within 0.3 eV can differ, since a flatter band nearby can outweigh that state.", "The d shell of Gd is wide enough to take in part of the neighbours' states, so its weight in the filled states can be too high.", "These states are calculated without spin–orbit coupling, which would split Gd 4f and Se 4p.", "The remaining notes are on the crystal's structure and ground state.", "The gap in r²SCAN is typically 20 to 30% too narrow, by our tests.", "r²SCAN can choose the wrong magnetic order, or give one to a crystal that really has none."], "caution": "Some of these results are doubtful; see the notes after them.", "structure": {"cell": {"a": 3.876, "c": 8.567}, "sites": [["Gd", "1a", 0, 0, 0], ["Gd", "1b", 0.5, 0.5, 0.2728], ["Cu", "2c", 0.5, 0, 0.6579], ["O", "2c", 0.5, 0, 0.1363], ["Se", "1a", 0, 0, 0.4673], ["S", "1b", 0.5, 0.5, 0.8157]], "relaxed_in": "r²SCAN", "starting_structure": "a calculated one from the Open Quantum Materials Database"}, "values": {"filled_shells": {"Gd 5d": {"electrons_per_atom": 1.3, "centre_eV": -4.27, "lower_mark_eV": -5.7, "upper_mark_eV": -1.9}, "Gd 4f": {"electrons_per_atom": 7.1, "centre_eV": -4.53, "lower_mark_eV": -4.9, "upper_mark_eV": -3.9}, "Cu 3d": {"electrons_per_atom": 9.8, "centre_eV": -2.15, "lower_mark_eV": -3.9, "upper_mark_eV": -0.9}, "O 2p": {"electrons_per_atom": 4.8, "centre_eV": -3.92, "lower_mark_eV": -5.2, "upper_mark_eV": -2.6}, "Se 4p": {"electrons_per_atom": 4.9, "centre_eV": -3.43, "lower_mark_eV": -5.6, "upper_mark_eV": -0.7}, "S 3p": {"electrons_per_atom": 4.9, "centre_eV": -4.14, "lower_mark_eV": -6.0, "upper_mark_eV": -0.7}}, "shares_within_0.3_eV_of_the_valence_band_top_percent": {"Cu 3d": 43, "Se 4p": 28, "S 3p": 21, "Gd 5d": 3, "O 2p": 2, "Gd 4f": 1, "the rest": 2}, "shares_within_0.3_eV_of_the_conduction_band_bottom_percent": {"Gd 4f": 19, "Gd 5d": 13, "S 3p": 8, "Cu 3d": 4, "Se 4p": 3, "O 2p": 1, "the rest": 54}, "shares_of_the_highest_filled_state_percent": {"Cu 3d": 40, "Se 4p": 31, "S 3p": 22, "O 2p": 4, "Gd 5d": 2, "the rest": 1}, "shares_of_the_lowest_empty_state_percent": {"S 3p": 10, "Gd 5d": 9, "Cu 3d": 5, "Se 4p": 2, "Gd 4f": 2, "the rest": 72}}, "ground_state": {"method": "r²SCAN", "program": "our DFT code", "energy_above_hull_meV_per_atom": 22, "magnetic_order": "ferrimagnetic", "kind_of_order_is_decided_in_this_method": false}, "notes_on_the_results": {"notes": ["The rest of the states lies in shells that aren't named, such as most elements' outer s, or in no orbital, as between the atoms. At the conduction-band bottom it is so large that the named shells are a poor description. Most metals' empty p shells aren't projected on, so their neighbours' counts and shares take in part of that weight.", "The remaining notes are on the crystal's structure and ground state.", "The magnetic order is undecided, since the lowest states are too close to rank with confidence. Its opposed Gd moments are equal, as in an antiferromagnet, and it counts as ferrimagnetic only because no symmetry relates their sites."]}, "run_times": {"this_property": ["Our DFT code, r²SCAN single point with density of states (8 atoms, 147 k-points, 1,372-point k-mesh for the density of states, spin-polarised): 39 s on 16 vCPUs (Intel Xeon)."]}}